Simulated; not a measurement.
{"formula": "C7H3NO4Zn", "space_group": "Pna2_1", "property": "Bader charges", "method": {"name": "r²SCAN+rVV10, with Bader's analysis of the density", "program": "our DFT code", "known_error": "In our tests on over 100 crystals, our DFT code's and VASP's mean charges of an element differed by 0.01 e in the median, and by about 0.3 e at most, in perchlorates, where our DFT code's match a calculation with all the electrons."}, "notes": ["Sites are numbered by element in the order of the structure's list, and are given only where an element's atoms differ by 0.05 e or more.", "A Bader charge is not an oxidation state: in a salt it's usually smaller, and in an alloy it also counts how the atoms share the space.", "Our own script averages the atoms' charges, and gives any maximum of the density on a bond between two like atoms of a non-metal or metalloid to those atoms.", "The remaining notes are on the crystal's structure and ground state.", "The gap in r²SCAN+rVV10 is typically 20 to 30% too narrow, by our tests."], "structure": {"cell": {"a": 8.12, "b": 6.604, "c": 12.864}, "sites": [["Zn", "4a", 0.1622, 0.0614, 0], ["C", "4a", 0.0305, 0.3077, 0.4632], ["C", "4a", 0.0748, 0.3855, 0.2783], ["C", "4a", 0.0879, 0.2416, 0.357], ["C", "4a", 0.1083, 0.3309, 0.1768], ["C", "4a", 0.1478, 0.049, 0.3311], ["C", "4a", 0.1816, 0.8904, 0.4114], ["C", "4a", 0.1809, 0.008, 0.2272], ["O", "4a", 0.0971, 0.8853, 0.4925], ["O", "4a", 0.1007, 0.7692, 0.9978], ["O", "4a", 0.1029, 0.45, 0.5074], ["O", "4a", 0.2001, 0.2694, 0.8917], ["N", "4a", 0.1567, 0.1431, 0.1514], ["H", "4a", 0.0336, 0.5377, 0.2962], ["H", "4a", 0.0922, 0.437, 0.1134], ["H", "4a", 0.2264, 0.8604, 0.2038]], "relaxed_in": "r²SCAN+rVV10", "starting_structure": "a measured one from the Crystallography Open Database"}, "values": {"mean_charges_e": {"Zn": 1.4, "C": 0.66, "O": -1.25, "N": -1.34, "H": 0.12}, "charges_of_unlike_sites_e": {"C1": 1.79, "C2": -0.01, "C3": -0.04, "C4": 0.53, "C5": 0.0, "C6": 1.74, "C7": 0.56}, "mean_basin_volumes_Å3": {"Zn": 9.9, "C": 8.6, "O": 15.5, "N": 13.4, "H": 6.0}}, "ground_state": {"method": "r²SCAN+rVV10", "program": "our DFT code", "energy_above_hull_meV_per_atom": 210, "magnetic_order": "none"}, "notes_on_the_results": {"notes": ["The basins leave out 5% of the cell, where the density is under 0.001 electrons per bohr³."]}, "run_times": {"this_property": ["Our DFT code, r²SCAN+rVV10 single point with Bader charges (64 atoms, 72 k-points): 59 s on 16 vCPUs (AMD EPYC)."]}}